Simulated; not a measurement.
{"material": "Im-3m Cr(110) on F-43m TiNiSn(110)", "family": "metals on semiconductors and insulators", "design": {"substrate": "TiNiSn", "film": "Cr", "fit": 1}, "method": "One abrupt interface between two stoichiometric slabs in vacuum, at 0 K, with the film strained to the substrate. Indices are on the axes of each space group's standard setting. Each crystal was relaxed beforehand in r²SCAN+rVV10 in VASP. The learned potential PET-MAD ranked its faces and endings, and with D3 chose the arrangement, and but for magnetic metals and some other magnets set the film's thinning and inner displacements and each slab's far face, which DFT holds as they are. r²SCAN+rVV10 in our DFT code (PAW, 480 eV, dipole correction) relaxed up to 6 Å on each side of the interface, and the same atoms of each slab alone, for up to three pairs of endings. The values are those of the pair with the highest work of separation less the cost of its two cuts, which is the potential's less what the bare slabs gain in DFT. Band edges are those of the unstrained bulk crystals in HSE06, plus any spin–orbit shift from r²SCAN in VASP, lined up by the atoms' potentials in each slab's middle, and followed to the interface along any field there.", "check_against_measurements": {"summary": "The barriers were compared with published measurements on 249 pairs, whatever face was measured and with a pair's two barriers related by its measured gap, and were 0.45 eV off for electrons and 0.53 for holes (root mean square), with the largest misses on wide gaps. Their differences between two substrates under one metal beat predicting none, though for electrons only narrowly without the gaps of over 5 eV, but those between two metals on one substrate didn't: they were 0.44 eV off against 0.38, though 70% of those measured at 0.2 eV or more had the right sign. The works were compared with those of 62 pairs, mostly from liquid drops on ceramics or glass and then raised by 28% (the median by which the solid metals' calculated surface energies exceed their liquids' measured surface tensions), and were 0.76 J/m² too high on average, most of all on nitrides, SiC and diamond, and their differences were worse than predicting none (1.04 against 0.54 J/m²). The dipole is unchecked. Where two metals' barriers were calculated to differ by 0.65 eV or more, the measured difference was typically a third of that, so a ranking of metals is the calculation's, and may not hold in real contacts. The 25 electron barriers that were calculated at 0.6 eV or less, with 1.5 eV or more for holes, were 0.5 eV too low on average. About a fifth of the library was added after this comparison: most of its magnets, ordered alloys and semimetals, every crystal of over 24 atoms, and those with Pr, Nd or a noble gas. Eleven electron barriers with those metals, seven of them Cr's, were then 0.77 eV off, or 0.43 without Cr on BN, which was 2.2 eV too low. Three more were stopped unfinished.", "properties": {"electron barrier": {"bar": "missed, with an error in a change of substrate of 0.63 eV, against a bar of 0.40 and 1.31 for predicting no change", "least_change_taken_as_resolved": "0.65 eV"}, "hole barrier": {"bar": "missed, with an error in a change of substrate of 0.80 eV, against a bar of 0.40 and 1.71 for predicting no change", "least_change_taken_as_resolved": "0.8 eV"}}, "failed": {"a barrier's change between two metals on one substrate": "an error of 0.44 eV, against a bar of 0.40 and 0.38 for predicting no change", "work of separation": "an error in a change of 1.04 J/m², against a bar of 0.45 and 0.54 for predicting no change"}}, "known_limit": "Against measurements of liquid metals on crystals with a gap, this method's works of separation did worse than predicting no change. They are those of ideal, clean faces, and can be many times the measured ones, above all on diamond, SiC and nitrides. Our DFT code often warns that a k-mesh, which is shifted off Γ, lacks the crystal's symmetry. For 107 bulk crystals with that warning, the HSE06 gaps were within 0.1 eV of VASP's. Its effect on the slabs is untested.", "warnings": ["r²SCAN makes chromium's moments several times too large, and its real order is a spin-density wave, so these values needn't be real chromium's.", "Chromium's calculated lattice constant is 2.3% over the measured one, so the strains aren't real chromium's.", "Nothing tests how far the two crystals would react in time, or whether this interface could be grown. Other faces, endings or oxygen contents can give very different values."], "caution": "Some of these results are doubtful; see the notes after them.", "substrate": {"formula": "TiNiSn", "space_group": "F-43m", "lattice_lengths_A": [5.893, 5.893, 5.893], "face": "(110)", "cells_in_the_ending": 1, "outer_planes_before_relaxing": "TiNiSn, TiNiSn at 2.1 Å", "on_the_relaxed_bare_face": "each element's outermost atom lies at a depth of 0.0 Å for Sn, 0.3 Å for Ti and 0.3 Å for Ni", "hse06_gap_eV": 0.6, "r2scan_rvv10_gap_without_spin_orbit_coupling_eV": 0.54, "spin_orbit_coupling_included": true, "bare_ionisation_energy_eV": 4.86, "bare_electron_affinity_eV": 4.27}, "film": {"formula": "Cr", "space_group": "Im-3m", "lattice_lengths_A": [2.951, 2.951, 2.951], "face": "(110)", "cells_in_the_ending": 1, "outer_planes_before_relaxing": "Cr₂, Cr₂ at 2.1 Å", "space_group_note": "The group is that without the spins. The cell was relaxed in a magnetic order of lower symmetry.", "note": "The lattice lengths are the unstrained crystal's, and the bare levels the strained film's.", "bare_work_function_eV": 4.81}, "fit": "2 cells of Cr(110) on 1 of TiNiSn(110), with [1-10] along [1-10], in 24.6 Å² and 57 atoms; the film is strained by −0.1% and −0.1% in the plane and +0.2% along its normal", "values": {"electron_barrier_eV": -0.05, "hole_barrier_eV": 0.64, "work_of_separation_J_per_m2": 4.32, "shortest_distance_across_A": 2.55, "interface_dipole_eV": 0.59}, "standard_errors": {}, "definitions": {"electron_barrier_eV": "The substrate's conduction edge less the Fermi level.", "hole_barrier_eV": "The Fermi level less the substrate's valence edge.", "work_of_separation_J_per_m2": "The energy to part the interface into two relaxed slabs, with the film still strained.", "shortest_distance_across_A": "The shortest distance between an atom of the substrate and one of the film.", "interface_dipole_eV": "How far joining raises the film's levels against the substrate's, from where a common vacuum level puts them."}, "search": ["the learned potential PET-MAD, with D3's dispersion, relaxed 32 placings, and has a work of separation of 4.74 J/m² for this one", "TiNiSn ends, before relaxing and in one cell of its face, in TiNiSn, TiNiSn at 2.1 Å", "Cr ends, before relaxing and in one cell of its face, in Cr₂, Cr₂ at 2.1 Å", "the potential has no spin, and was given V in place of Cr", "in the search, magnetic Cr kept its bulk's structure throughout"], "other_endings": [], "bonding": "shortest distance across 2.55 Å (Cr–Ni, the film's atom first); contacts within 1.17 times their covalent radii and 0.7 Å of both atoms' shortest: Cr–Ni 16.3 per nm² at 2.55–2.99 Å, Cr–Ti 16.3 per nm² at 2.67–3.04 Å, Cr–Sn 16.3 per nm² at 2.73–2.99 Å", "magnetism": ["bulk Cr is antiferromagnetic, with 2.7 µB on Cr, which came lowest from 3 collinear starts in VASP's r²SCAN before it was relaxed, by 293 meV for each magnetic atom; longer and non-collinear orders weren't tried, and the real crystal's may differ", "in our DFT code's spheres, which differ from VASP's, its magnetic atoms nearest the interface have 2.5 to 2.7 µB on Cr, against 3.0 µB on Cr at the bare face; inside the slab they have 2.5 µB on Cr", "Cr's cells are counted as magnetic ones, and its slab's moments needn't cancel", "with spins started as in the bulk, the joined cell has −0.1 µB, and its parts 0.0"], "moments_of_the_structures_atoms_bohr_magnetons": [0.02, 0.08, 0.01, -0.06, -0.0, 0.0, 0.0, 0.0, 0.0, -0.0, -0.0, -0.0, 0.0, -0.0, 0.0, -0.0, -0.0, -0.0, -0.0, -0.0, -0.0, 0.0, 0.0, -0.0, 0.0, 0.0, 0.0, -0.11, 0.02, 0.0, 0.02, 0.17, 0.01, 3.0, -3.01, 2.52, -2.52, 2.48, -2.49, 2.48, -2.48, 2.36, -2.51, 2.7, -2.59, 3.0, -3.01, 2.52, -2.52, 2.48, -2.48, 2.46, -2.45, 2.38, -2.49, 2.68, -2.52], "structure": {"cell_A": [[4.167, 0.0, 0.0], [0.0, 5.893, 0.0], [0.0, 0.0, 48.0]], "symbols": "Ti Ni Sn Ti Ni Sn Ti Ni Sn Ti Ni Sn Ti Ni Sn Ti Ni Sn Ti Ni Sn Ti Ni Sn Ti Ni Sn Ti Ni Sn Ti Ni Sn Cr Cr Cr Cr Cr Cr Cr Cr Cr Cr Cr Cr Cr Cr Cr Cr Cr Cr Cr Cr Cr Cr Cr Cr", "substrate_atoms": 33, "positions_from_the_learned_potential_A": [[0.0, 5.79, 7.48], [2.08, 4.35, 7.46], [0.0, 2.87, 7.19], [2.09, 2.94, 9.38], [0.0, 1.46, 9.41], [2.08, 0.01, 9.45], [0.0, 0.0, 11.51], [2.08, 4.42, 11.51], [4.17, 2.95, 11.49], [2.08, 2.95, 13.57], [0.0, 1.47, 13.57], [2.08, 0.0, 13.57], [0.0, 0.0, 15.66], [2.08, 4.42, 15.66], [0.0, 2.95, 15.66], [2.08, 2.95, 17.74], [0.0, 1.47, 17.74], [2.08, 0.0, 17.74], [0.0, 0.0, 19.82], [2.08, 4.42, 19.82], [0.0, 2.95, 19.82], [2.08, 2.95, 21.91], [0.0, 1.47, 21.91], [2.08, 0.0, 21.91], [4.17, 0.01, 24.0], [2.08, 4.43, 23.99], [4.17, 2.96, 23.96], [2.08, 2.94, 26.03], [4.17, 1.47, 26.01], [2.08, 5.87, 26.1], [4.17, 5.85, 28.11], [2.08, 4.43, 28.29], [0.0, 2.87, 28.1], [4.17, 5.85, 40.81], [2.08, 1.43, 40.81], [2.08, 5.85, 38.72], [4.17, 1.43, 38.72], [4.17, 5.85, 36.63], [2.08, 1.43, 36.63], [2.08, 5.85, 34.54], [4.17, 1.43, 34.54], [4.17, 5.85, 32.45], [2.08, 1.43, 32.45], [2.08, 5.85, 30.36], [4.17, 1.43, 30.36], [4.17, 2.9, 40.81], [2.08, 4.37, 40.81], [2.08, 2.9, 38.72], [4.17, 4.37, 38.72], [4.17, 2.9, 36.63], [2.08, 4.37, 36.63], [2.08, 2.9, 34.54], [4.17, 4.37, 34.54], [4.17, 2.9, 32.45], [2.08, 4.37, 32.45], [2.08, 2.9, 30.36], [4.17, 4.37, 30.36]], "relaxed_positions_A": [[0.0, 5.79, 7.48], [2.08, 4.35, 7.46], [0.0, 2.87, 7.19], [2.09, 2.94, 9.38], [0.0, 1.46, 9.41], [2.08, 0.01, 9.45], [0.0, 0.0, 11.51], [2.08, 4.42, 11.51], [4.17, 2.95, 11.49], [2.08, 2.95, 13.57], [0.0, 1.47, 13.57], [2.08, 0.0, 13.57], [0.0, 0.0, 15.66], [2.08, 4.42, 15.66], [0.0, 2.95, 15.66], [2.08, 2.95, 17.74], [0.0, 1.47, 17.74], [2.08, 0.0, 17.74], [0.0, 0.0, 19.82], [2.08, 4.42, 19.82], [0.0, 2.95, 19.82], [2.08, 2.95, 21.91], [0.0, 1.47, 21.91], [2.08, 0.0, 21.91], [4.17, 0.0, 23.99], [2.08, 4.42, 24.0], [4.17, 2.95, 23.98], [2.08, 2.94, 26.06], [4.17, 1.47, 26.04], [2.08, 5.88, 26.09], [4.17, 5.87, 28.13], [2.09, 4.44, 28.24], [0.0, 2.87, 28.14], [4.17, 5.85, 40.79], [2.09, 1.43, 40.79], [2.09, 5.85, 38.7], [4.17, 1.43, 38.7], [4.17, 5.85, 36.61], [2.09, 1.43, 36.61], [2.09, 5.85, 34.53], [4.17, 1.44, 34.53], [4.17, 5.85, 32.46], [2.09, 1.44, 32.46], [2.09, 5.88, 30.34], [4.17, 1.41, 30.45], [4.17, 2.91, 40.79], [2.09, 4.38, 40.79], [2.09, 2.91, 38.7], [4.17, 4.38, 38.7], [4.17, 2.91, 36.61], [2.09, 4.38, 36.61], [2.09, 2.91, 34.53], [4.17, 4.38, 34.53], [4.17, 2.91, 32.44], [2.09, 4.38, 32.42], [2.09, 2.89, 30.28], [4.17, 4.42, 30.38]], "largest_force_eV_per_A": 0.016}, "notes_on_the_results": {"warnings": ["Alone, the slab of TiNiSn has states deep in its gap, as a face that isn't fully reconstructed does. Its bare levels, the dipole and the work may therefore be far from a real surface's, and so may the line-up where the crystals hardly bond.", "A negative barrier's size isn't reliable, since the edges were corrected after the charge had settled, and the k-mesh misses the band's extremum. It means that there is little or no barrier, and that the other is about the gap."]}, "run_times": ["structure search with the learned potential PET-MAD and D3 (57 atoms): 106 s on 16 vCPUs (AMD EPYC).", "r²SCAN+rVV10 potentials and edges of a bulk crystal in our DFT code (3 atoms): 7 s on 16 vCPUs (AMD EPYC).", "HSE06 band edges of a bulk crystal in our DFT code (3 atoms): 9 s on 16 vCPUs (Intel Xeon).", "r²SCAN+rVV10 relaxation of a slab in our DFT code (57 atoms): 3,277 s on 16 vCPUs (Intel Xeon).", "r²SCAN+rVV10 single point of a slab in our DFT code, 3 runs (24 to 57 atoms): 13 to 1,310 s each on 16 vCPUs (AMD EPYC, Intel Xeon).", "r²SCAN+rVV10 relaxation of a slab in our DFT code, 2 runs (24 to 33 atoms): 14 to 48 s each on 16 vCPUs (AMD EPYC, Intel Xeon)."]}